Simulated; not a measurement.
{"material": "amorphous TiZrO₄ on InAlAs₂", "family": "amorphous insulators on silicon, germanium and other cubic channels", "design": {"channel": "InAlAs2", "host": "Ti", "guest": "Zr", "share": 0.5, "nitrogen": 0}, "what": "one periodic stack of amorphous TiZrO₄ and InAlAs₂(001), with two interfaces", "formula": "Al24In24Ti23Zr23As40O104", "method": "A stack is periodic, with two abrupt interfaces on InAlAs₂(001), and has no native oxide, interlayer, hydrogen or fixed charge. Both of the channel's faces end in Al and In. The insulator has just enough extra anions to take the electrons of the faces' cut bonds. The channel is an unstrained, ordered cell of eight atoms, and not a random alloy. The insulator was melted and quenched between the faces by the learned potential PET-MAD, with every mass set to 25 u, under restraints that keep the channel whole, its back bonds free of anions, the anions apart and the film unpolarised. Then r²SCAN relaxed it for up to about eight steps at one k-point, with the channel's inner planes held, and lined up the two sides by the potentials at their atoms. The insulator's edges are medians over 6 cells of the glass alone, which PET-MAD quenched and r²SCAN relaxed. They are from PBE0 with 1/ε∞ of exact exchange, in one snapshot of PET-MAD's zero-point and 300 K vibrations. The channel's edges are HSE06's at r²SCAN's lattice, with the valence edge raised as spin–orbit coupling raises r²SCAN's. The code is our DFT code, but for the channel's lattice and spin–orbit shift and the glass's ε∞, which are VASP's.", "check_against_measurements": {"summary": "This method failed its check, against internal photoemission from one group on 12 channels and photoemission from seven groups on silicon. Between channels, a change in the insulator's conduction edge over the channel's valence edge was 0.68 eV off (root mean square), where 0.5 was allowed and predicting no change gives 0.70. A change of insulator was 0.69 eV off for electrons, against 0.64, and 0.87 for holes, against 0.92. Without silica, both were about twice as far off as predicting no change. Against internal photoemission, the conduction edges of insulators other than silica lay 0.5 eV too low on silicon, on average, and 0.5 eV too high on germanium. Barriers for holes were 0.7 eV too high on average, and Al₂O₃'s and HfO₂'s on silicon 0.9 to 2.3 eV too high. Nine of the alloy channels weren't compared, SiGe among them. The channel's gap, which the barrier for electrons subtracts, is unchecked, as are the density, the permittivity and the bonds.", "properties": {}}, "caveats": ["The potential feels no long-range field, and it sets where the ions near the interface end up, and so the interface's dipole. Melting eight pairs again in r²SCAN moved their mean barriers by up to 0.7 eV, and the standard errors leave that out.", "A stack has a gap if r²SCAN gives it over 0.3 eV at its one k-point. The others are averaged in, and the mean is unsound if they are the majority.", "By our own rule, a cell is partly crystallised if its cations' strongest Bragg peak is over half a perfect crystal's. Glassy ones have 0.15 to 0.4 of it, and some lie between.", "The hybrid's gaps of these glasses can miss those of real films by about 2 eV either way. Silica's is 9.9 eV against a measured 8.9 (Afanas'ev and Stesmans, 2000)."], "this_stack": {"electron_barrier_ev": 0.882, "hole_barrier_ev": 2.793, "r2scan_gap_at_one_k_point_ev": 1.423}, "mean_of_all_stacks": {"electron_barrier_ev": 0.778, "hole_barrier_ev": 2.897, "percent_with_a_gap": 100.0}, "partly_crystallised": false, "strongest_bragg_peak_of_the_cations": 0.269, "mean_atom_of_the_channel_faces": {"bonds_to_insulator_anions": 2.062, "bonds_to_insulator_cations": 0.125, "bonds_along_the_face": 0.0, "share_with_under_four_bonds": 0.062}, "largest_force_left_ev_angstrom": 0.049, "quench_ps": 13.8, "structure_from_learned_potential": {"lattice_angstrom": [[11.771, 0.0, 0.0], [0.0, 11.771, 0.0], [0.0, 0.0, 32.458]], "sites_fractional": [["Al", 0.985, 0.0196, 0.4502], ["In", 0.2947, 0.2869, 0.4588], ["Al", 0.02, 0.4718, 0.4763], ["In", 0.2199, 0.7256, 0.4438], ["Al", 0.5306, 0.0083, 0.455], ["In", 0.7235, 0.2157, 0.4375], ["Al", 0.5117, 0.4913, 0.4563], ["In", 0.8, 0.7977, 0.4488], ["As", 0.1205, 0.3757, 0.4148], ["As", 0.398, 0.1317, 0.4126], ["As", 0.1034, 0.881, 0.4076], ["As", 0.3922, 0.6215, 0.4102], ["As", 0.611, 0.3766, 0.4039], ["As", 0.8907, 0.1281, 0.3963], ["As", 0.619, 0.8698, 0.4081], ["As", 0.9054, 0.6292, 0.411], ["Al", 0.0103, 0.2604, 0.3616], ["In", 0.2546, 0.0061, 0.3657], ["Al", 0.9977, 0.7493, 0.3615], ["In", 0.2485, 0.4985, 0.3642], ["Al", 0.498, 0.2496, 0.3613], ["In", 0.7463, 0.9949, 0.3602], ["Al", 0.5013, 0.7497, 0.363], ["In", 0.7605, 0.5127, 0.3653], ["As", 0.1142, 0.125, 0.3173], ["As", 0.3858, 0.375, 0.3173], ["As", 0.1142, 0.625, 0.3173], ["As", 0.3858, 0.875, 0.3173], ["As", 0.6142, 0.125, 0.3173], ["As", 0.8858, 0.375, 0.3173], ["As", 0.6142, 0.625, 0.3173], ["As", 0.8858, 0.875, 0.3173], ["Al", 0.0, 0.0, 0.272], ["In", 0.25, 0.25, 0.272], ["Al", 0.0, 0.5, 0.272], ["In", 0.25, 0.75, 0.272], ["Al", 0.5, 0.0, 0.272], ["In", 0.75, 0.25, 0.272], ["Al", 0.5, 0.5, 0.272], ["In", 0.75, 0.75, 0.272], ["As", 0.1142, 0.375, 0.2267], ["As", 0.3858, 0.125, 0.2267], ["As", 0.1142, 0.875, 0.2267], ["As", 0.3858, 0.625, 0.2267], ["As", 0.6142, 0.375, 0.2267], ["As", 0.8858, 0.125, 0.2267], ["As", 0.6142, 0.875, 0.2267], ["As", 0.8858, 0.625, 0.2267], ["Al", 0.0, 0.25, 0.1813], ["In", 0.25, 0.0, 0.1813], ["Al", 0.0, 0.75, 0.1813], ["In", 0.25, 0.5, 0.1813], ["Al", 0.5, 0.25, 0.1813], ["In", 0.75, 0.0, 0.1813], ["Al", 0.5, 0.75, 0.1813], ["In", 0.75, 0.5, 0.1813], ["As", 0.1142, 0.125, 0.136], ["As", 0.3858, 0.375, 0.136], ["As", 0.1142, 0.625, 0.136], ["As", 0.3858, 0.875, 0.136], ["As", 0.6142, 0.125, 0.136], ["As", 0.8858, 0.375, 0.136], ["As", 0.6142, 0.625, 0.136], ["As", 0.8858, 0.875, 0.136], ["Al", 0.9945, 0.0039, 0.0894], ["In", 0.2441, 0.2536, 0.0867], ["Al", 0.0089, 0.4967, 0.0876], ["In", 0.245, 0.751, 0.0911], ["Al", 0.4956, 0.0027, 0.0906], ["In", 0.7547, 0.2468, 0.0915], ["Al", 0.4944, 0.506, 0.093], ["In", 0.7544, 0.7475, 0.0867], ["As", 0.1015, 0.3648, 0.0379], ["As", 0.3879, 0.1256, 0.0403], ["As", 0.112, 0.8785, 0.0461], ["As", 0.3703, 0.6143, 0.047], ["As", 0.6151, 0.3819, 0.0535], ["As", 0.8732, 0.1212, 0.0412], ["As", 0.6043, 0.8763, 0.0448], ["As", 0.8954, 0.6201, 0.0394], ["Al", 0.9419, 0.223, 0.976], ["In", 0.2722, 0.9671, 0.9987], ["Al", 0.995, 0.7683, 0.9952], ["In", 0.2606, 0.4677, 0.9948], ["Al", 0.5039, 0.2759, 0.0028], ["In", 0.6794, 0.0531, 0.0013], ["Al", 0.4755, 0.7491, 0.0054], ["In", 0.7652, 0.4679, 0.0031], ["O", 0.6222, 0.7907, 0.5898], ["O", 0.2169, 0.2472, 0.6755], ["Zr", 0.1041, 0.726, 0.8054], ["Zr", 0.135, 0.864, 0.6971], ["O", 0.0754, 0.091, 0.4831], ["O", 0.5877, 0.471, 0.6503], ["O", 0.6027, 0.99, 0.8183], ["O", 0.2573, 0.2718, 0.5233], ["Ti", 0.9995, 0.6846, 0.6165], ["O", 0.6487, 0.3095, 0.7204], ["O", 0.4239, 0.3815, 0.9776], ["O", 0.4715, 0.2312, 0.5452], ["O", 0.3104, 0.5105, 0.6521], ["Zr", 0.3529, 0.3464, 0.6633], ["O", 0.9654, 0.8552, 0.8081], ["O", 0.8365, 0.0641, 0.626], ["O", 0.0299, 0.5895, 0.7854], ["O", 0.8547, 0.9401, 0.5565], ["O", 0.8511, 0.7331, 0.6123], ["O", 0.6467, 0.0084, 0.5603], ["O", 0.9377, 0.1763, 0.5526], ["Zr", 0.786, 0.0619, 0.5218], ["Ti", 0.4856, 0.2495, 0.7345], ["Zr", 0.9004, 0.0321, 0.6844], ["O", 0.5326, 0.3716, 0.8939], ["O", 0.8255, 0.1016, 0.8036], ["O", 0.487, 0.5237, 0.5734], ["O", 0.1559, 0.3447, 0.7635], ["O", 0.0401, 0.3439, 0.5099], ["Zr", 0.597, 0.01, 0.8794], ["Zr", 0.5213, 0.2631, 0.8454], ["Ti", 0.4995, 0.523, 0.7556], ["O", 0.35, 0.1787, 0.7435], ["O", 0.3943, 0.8429, 0.9743], ["Ti", 0.3442, 0.6516, 0.6692], ["O", 0.7173, 0.209, 0.5538], ["O", 0.7147, 0.5688, 0.5676], ["O", 0.6083, 0.2062, 0.9729], ["Zr", 0.1705, 0.1794, 0.7405], ["Zr", 0.6982, 0.3032, 0.9256], ["Zr", 0.8469, 0.9498, 0.9314], ["O", 0.0237, 0.156, 0.7077], ["O", 0.4371, 0.9387, 0.4877], ["Zr", 0.1945, 0.3155, 0.8288], ["O", 0.6466, 0.1769, 0.8832], ["O", 0.8638, 0.9582, 0.472], ["O", 0.3716, 0.6175, 0.7247], ["Zr", 0.383, 0.4168, 0.5497], ["O", 0.2759, 0.6958, 0.814], ["O", 0.2658, 0.0494, 0.5361], ["Zr", 0.0037, 0.4319, 0.7667], ["Zr", 0.816, 0.2321, 0.6085], ["O", 0.2313, 0.4733, 0.8455], ["Zr", 0.6753, 0.0556, 0.7718], ["O", 0.6992, 0.3303, 0.8295], ["O", 0.0066, 0.532, 0.6228], ["Zr", 0.2706, 0.6072, 0.8778], ["O", 0.2586, 0.535, 0.5485], ["O", 0.0937, 0.7486, 0.9563], ["O", 0.9696, 0.1262, 0.8598], ["O", 0.0609, 0.0142, 0.652], ["Ti", 0.8858, 0.3234, 0.5257], ["O", 0.0093, 0.429, 0.7044], ["O", 0.7863, 0.7166, 0.5043], ["Ti", 0.8818, 0.836, 0.7574], ["O", 0.8275, 0.3191, 0.9729], ["O", 0.7827, 0.9554, 0.8687], ["O", 0.9124, 0.0982, 0.9446], ["O", 0.8536, 0.7087, 0.7306], ["O", 0.4454, 0.1013, 0.8676], ["O", 0.5838, 0.2135, 0.7826], ["O", 0.5296, 0.8579, 0.8948], ["O", 0.4362, 0.0795, 0.5982], ["O", 0.6481, 0.0816, 0.474], ["Ti", 0.75, 0.5759, 0.5137], ["O", 0.1148, 0.7047, 0.8678], ["Ti", 0.3322, 0.9122, 0.5257], ["O", 0.2506, 0.7784, 0.5072], ["O", 0.9868, 0.2678, 0.6338], ["O", 0.5237, 0.4179, 0.7944], ["O", 0.3971, 0.8634, 0.5722], ["O", 0.8226, 0.5385, 0.6732], ["Ti", 0.9082, 0.9915, 0.8405], ["O", 0.0131, 0.3461, 0.824], ["O", 0.7536, 0.9089, 0.7572], ["O", 0.7963, 0.3367, 0.6587], ["Ti", 0.9385, 0.4295, 0.6571], ["O", 0.738, 0.0949, 0.7028], ["O", 0.5302, 0.0596, 0.7275], ["O", 0.8801, 0.8383, 0.9735], ["O", 0.299, 0.7769, 0.9021], ["O", 0.8193, 0.8796, 0.6675], ["O", 0.3497, 0.3163, 0.6018], ["O", 0.0877, 0.7146, 0.5706], ["O", 0.4054, 0.8526, 0.7378], ["Ti", 0.6798, 0.3666, 0.775], ["O", 0.98, 0.9198, 0.7246], ["O", 0.8413, 0.3663, 0.7723], ["O", 0.8527, 0.3765, 0.5753], ["Ti", 0.3747, 0.005, 0.7458], ["Zr", 0.1408, 0.8428, 0.9095], ["Ti", 0.5804, 0.145, 0.575], ["Zr", 0.1055, 0.1811, 0.5324], ["O", 0.1738, 0.1661, 0.5938], ["O", 0.9907, 0.9291, 0.8913], ["Zr", 0.0872, 0.1127, 0.9113], ["O", 0.8747, 0.4733, 0.4949], ["O", 0.4895, 0.6557, 0.7851], ["O", 0.6687, 0.6925, 0.664], ["O", 0.6502, 0.5107, 0.7396], ["O", 0.4094, 0.4162, 0.4844], ["Zr", 0.8659, 0.2634, 0.8361], ["O", 0.0737, 0.2354, 0.9517], ["Ti", 0.1765, 0.6523, 0.5327], ["O", 0.2302, 0.0072, 0.7185], ["O", 0.3525, 0.9993, 0.7987], ["O", 0.5176, 0.6638, 0.9624], ["O", 0.4268, 0.3945, 0.7203], ["O", 0.246, 0.7645, 0.6653], ["Zr", 0.6019, 0.6067, 0.6095], ["Ti", 0.6032, 0.0972, 0.6742], ["O", 0.2979, 0.5269, 0.9345], ["O", 0.4786, 0.2175, 0.677], ["O", 0.0231, 0.7518, 0.6649], ["O", 0.6242, 0.5475, 0.4828], ["O", 0.1057, 0.5961, 0.4852], ["O", 0.4586, 0.7153, 0.6354], ["Ti", 0.8106, 0.7141, 0.6747], ["Ti", 0.1, 0.1683, 0.6464], ["O", 0.4463, 0.6201, 0.8883], ["O", 0.1996, 0.2039, 0.8772], ["Ti", 0.5028, 0.8559, 0.6131], ["O", 0.1695, 0.9897, 0.9463], ["Ti", 0.3637, 0.7281, 0.7672], ["O", 0.176, 0.1429, 0.8], ["Ti", 0.6955, 0.438, 0.6859], ["Zr", 0.4865, 0.4991, 0.934], ["Zr", 0.7679, 0.9014, 0.6051], ["O", 0.8306, 0.2195, 0.487], ["Ti", 0.3372, 0.1663, 0.5722], ["O", 0.6415, 0.1863, 0.626], ["Ti", 0.2928, 0.0855, 0.8431], ["O", 0.6827, 0.9912, 0.9397], ["O", 0.2062, 0.9821, 0.8673], ["O", 0.3599, 0.2639, 0.8248], ["Ti", 0.4443, 0.7636, 0.9215], ["O", 0.6555, 0.4617, 0.95], ["O", 0.8386, 0.3131, 0.892], ["O", 0.5908, 0.9613, 0.6451], ["O", 0.1695, 0.7827, 0.75]]}, "structure_after_r2scan": {"lattice_angstrom": [[11.771, 0.0, 0.0], [0.0, 11.771, 0.0], [0.0, 0.0, 32.458]], "sites_fractional": [["Al", 0.9853, 0.0111, 0.4503], ["In", 0.292, 0.2789, 0.4585], ["Al", 0.0149, 0.4541, 0.4814], ["In", 0.2445, 0.7457, 0.4421], ["Al", 0.5325, 0.0025, 0.4569], ["In", 0.7231, 0.2102, 0.4415], ["Al", 0.5102, 0.4839, 0.4568], ["In", 0.7979, 0.7896, 0.4493], ["As", 0.1167, 0.3702, 0.4172], ["As", 0.4007, 0.1277, 0.4134], ["As", 0.1056, 0.8795, 0.407], ["As", 0.3967, 0.6187, 0.4101], ["As", 0.6148, 0.372, 0.4054], ["As", 0.8881, 0.1257, 0.3986], ["As", 0.6194, 0.8669, 0.4091], ["As", 0.9066, 0.6253, 0.4119], ["Al", 0.0072, 0.2571, 0.3624], ["In", 0.2559, 0.0073, 0.3649], ["Al", 0.9961, 0.7461, 0.3615], ["In", 0.2451, 0.4965, 0.3655], ["Al", 0.4993, 0.249, 0.3617], ["In", 0.7455, 0.9936, 0.3605], ["Al", 0.5029, 0.7497, 0.3624], ["In", 0.7608, 0.512, 0.3654], ["As", 0.1142, 0.125, 0.3173], ["As", 0.3858, 0.375, 0.3173], ["As", 0.1142, 0.625, 0.3173], ["As", 0.3858, 0.875, 0.3173], ["As", 0.6142, 0.125, 0.3173], ["As", 0.8858, 0.375, 0.3173], ["As", 0.6142, 0.625, 0.3173], ["As", 0.8858, 0.875, 0.3173], ["Al", 0.0, 0.0, 0.272], ["In", 0.25, 0.25, 0.272], ["Al", 0.0, 0.5, 0.272], ["In", 0.25, 0.75, 0.272], ["Al", 0.5, 0.0, 0.272], ["In", 0.75, 0.25, 0.272], ["Al", 0.5, 0.5, 0.272], ["In", 0.75, 0.75, 0.272], ["As", 0.1142, 0.375, 0.2267], ["As", 0.3858, 0.125, 0.2267], ["As", 0.1142, 0.875, 0.2267], ["As", 0.3858, 0.625, 0.2267], ["As", 0.6142, 0.375, 0.2267], ["As", 0.8858, 0.125, 0.2267], ["As", 0.6142, 0.875, 0.2267], ["As", 0.8858, 0.625, 0.2267], ["Al", 0.0, 0.25, 0.1813], ["In", 0.25, 0.0, 0.1813], ["Al", 0.0, 0.75, 0.1813], ["In", 0.25, 0.5, 0.1813], ["Al", 0.5, 0.25, 0.1813], ["In", 0.75, 0.0, 0.1813], ["Al", 0.5, 0.75, 0.1813], ["In", 0.75, 0.5, 0.1813], ["As", 0.1142, 0.125, 0.136], ["As", 0.3858, 0.375, 0.136], ["As", 0.1142, 0.625, 0.136], ["As", 0.3858, 0.875, 0.136], ["As", 0.6142, 0.125, 0.136], ["As", 0.8858, 0.375, 0.136], ["As", 0.6142, 0.625, 0.136], ["As", 0.8858, 0.875, 0.136], ["Al", 0.9944, 0.0038, 0.0894], ["In", 0.2436, 0.2543, 0.0873], ["Al", 0.0087, 0.4962, 0.0878], ["In", 0.2449, 0.7513, 0.0916], ["Al", 0.4965, 0.0015, 0.0906], ["In", 0.7549, 0.2465, 0.092], ["Al", 0.4945, 0.5056, 0.093], ["In", 0.7539, 0.7477, 0.0876], ["As", 0.1008, 0.3634, 0.0382], ["As", 0.3871, 0.1251, 0.041], ["As", 0.1117, 0.878, 0.0464], ["As", 0.3688, 0.6133, 0.0474], ["As", 0.6138, 0.3799, 0.0539], ["As", 0.8714, 0.1195, 0.0417], ["As", 0.6051, 0.8742, 0.0451], ["As", 0.8932, 0.6204, 0.0402], ["Al", 0.9382, 0.2217, 0.9775], ["In", 0.2714, 0.9669, 0.9995], ["Al", 0.9902, 0.7711, 0.9968], ["In", 0.2609, 0.4673, 0.9957], ["Al", 0.5026, 0.2745, 0.0036], ["In", 0.679, 0.0509, 0.0016], ["Al", 0.4745, 0.7482, 0.0066], ["In", 0.7624, 0.4677, 0.0042], ["O", 0.6313, 0.7787, 0.593], ["O", 0.2093, 0.2242, 0.6771], ["Zr", 0.1081, 0.7203, 0.8052], ["Zr", 0.1427, 0.8538, 0.6947], ["O", 0.074, 0.0795, 0.4848], ["O", 0.5949, 0.4547, 0.6501], ["O", 0.6101, 0.976, 0.8167], ["O", 0.2575, 0.2583, 0.5234], ["Ti", 0.0078, 0.6653, 0.6186], ["O", 0.6448, 0.2993, 0.722], ["O", 0.4229, 0.3818, 0.9791], ["O", 0.4752, 0.2198, 0.5437], ["O", 0.3005, 0.4926, 0.6508], ["Zr", 0.3433, 0.3283, 0.6626], ["O", 0.967, 0.8492, 0.809], ["O", 0.8449, 0.0452, 0.6314], ["O", 0.0329, 0.5847, 0.7845], ["O", 0.8701, 0.9286, 0.5586], ["O", 0.8592, 0.7162, 0.6143], ["O", 0.6613, 0.9977, 0.5634], ["O", 0.9368, 0.1591, 0.5563], ["Zr", 0.7958, 0.0493, 0.5228], ["Ti", 0.4795, 0.2458, 0.7372], ["Zr", 0.8896, 0.0121, 0.6923], ["O", 0.5294, 0.3682, 0.8952], ["O", 0.8175, 0.1052, 0.8068], ["O", 0.4946, 0.5022, 0.5743], ["O", 0.1506, 0.3329, 0.7647], ["O", 0.0351, 0.3292, 0.5146], ["Zr", 0.599, 0.0061, 0.8784], ["Zr", 0.5188, 0.2601, 0.8465], ["Ti", 0.4932, 0.5143, 0.7515], ["O", 0.3468, 0.1743, 0.7465], ["O", 0.3928, 0.842, 0.9759], ["Ti", 0.341, 0.6345, 0.665], ["O", 0.7231, 0.2051, 0.5565], ["O", 0.7232, 0.5543, 0.5678], ["O", 0.6068, 0.2046, 0.9736], ["Zr", 0.1607, 0.1642, 0.7425], ["Zr", 0.6946, 0.3017, 0.9266], ["Zr", 0.8451, 0.9484, 0.932], ["O", 0.0069, 0.1271, 0.7181], ["O", 0.4404, 0.9272, 0.4892], ["Zr", 0.1903, 0.3111, 0.8296], ["O", 0.6461, 0.1747, 0.883], ["O", 0.8654, 0.9492, 0.4737], ["O", 0.3716, 0.611, 0.7202], ["Zr", 0.3842, 0.4049, 0.549], ["O", 0.2777, 0.6896, 0.8152], ["O", 0.2701, 0.0338, 0.5376], ["Zr", 0.0014, 0.4255, 0.7668], ["Zr", 0.8174, 0.2104, 0.6128], ["O", 0.225, 0.4673, 0.848], ["Zr", 0.6737, 0.0551, 0.7714], ["O", 0.6911, 0.3367, 0.8305], ["O", 0.016, 0.5128, 0.6247], ["Zr", 0.271, 0.6046, 0.8778], ["O", 0.2674, 0.5279, 0.5494], ["O", 0.0833, 0.7486, 0.9564], ["O", 0.9654, 0.1261, 0.8607], ["O", 0.0712, 0.9941, 0.6573], ["Ti", 0.8792, 0.3104, 0.5315], ["O", 0.0092, 0.4089, 0.7047], ["O", 0.7833, 0.7097, 0.5055], ["Ti", 0.8879, 0.8236, 0.7583], ["O", 0.8241, 0.3182, 0.9742], ["O", 0.783, 0.9527, 0.869], ["O", 0.9075, 0.098, 0.9456], ["O", 0.8393, 0.6982, 0.7336], ["O", 0.4476, 0.0977, 0.8678], ["O", 0.5834, 0.2051, 0.7854], ["O", 0.5239, 0.8606, 0.8961], ["O", 0.4432, 0.0733, 0.5973], ["O", 0.648, 0.0746, 0.4787], ["Ti", 0.749, 0.5676, 0.5134], ["O", 0.1149, 0.7027, 0.8674], ["Ti", 0.3375, 0.8982, 0.5276], ["O", 0.2527, 0.7691, 0.5076], ["O", 0.9875, 0.2442, 0.6384], ["O", 0.5112, 0.3995, 0.7886], ["O", 0.4036, 0.8515, 0.5744], ["O", 0.8279, 0.5219, 0.6741], ["Ti", 0.9071, 0.9928, 0.8405], ["O", 0.0084, 0.3442, 0.8247], ["O", 0.791, 0.9358, 0.751], ["O", 0.7977, 0.3175, 0.6622], ["Ti", 0.9413, 0.4094, 0.6567], ["O", 0.7261, 0.0863, 0.7016], ["O", 0.5256, 0.0558, 0.7305], ["O", 0.875, 0.8457, 0.9773], ["O", 0.2942, 0.7709, 0.9056], ["O", 0.8182, 0.8602, 0.6691], ["O", 0.3471, 0.3014, 0.601], ["O", 0.102, 0.7027, 0.5757], ["O", 0.412, 0.846, 0.7424], ["Ti", 0.675, 0.3635, 0.7751], ["O", 0.9911, 0.8888, 0.7248], ["O", 0.8368, 0.3643, 0.7734], ["O", 0.8642, 0.3596, 0.5833], ["Ti", 0.3745, 0.9988, 0.7489], ["Zr", 0.137, 0.8402, 0.9102], ["Ti", 0.5856, 0.1335, 0.5742], ["Zr", 0.1032, 0.1701, 0.5332], ["O", 0.174, 0.1492, 0.5938], ["O", 0.9893, 0.9311, 0.8922], ["Zr", 0.0831, 0.1101, 0.9129], ["O", 0.8684, 0.4556, 0.499], ["O", 0.4777, 0.6359, 0.7839], ["O", 0.6698, 0.6724, 0.6652], ["O", 0.6483, 0.5031, 0.7397], ["O", 0.4079, 0.4069, 0.4844], ["Zr", 0.8591, 0.2648, 0.8371], ["O", 0.071, 0.2313, 0.9536], ["Ti", 0.1778, 0.6408, 0.5335], ["O", 0.231, 0.9967, 0.7226], ["O", 0.3529, 0.9954, 0.8016], ["O", 0.5158, 0.6637, 0.9634], ["O", 0.419, 0.3867, 0.7172], ["O", 0.2567, 0.7599, 0.6626], ["Zr", 0.6075, 0.5881, 0.609], ["Ti", 0.5894, 0.0864, 0.6747], ["O", 0.298, 0.5258, 0.9352], ["O", 0.471, 0.2071, 0.6782], ["O", 0.034, 0.73, 0.6672], ["O", 0.6183, 0.5392, 0.486], ["O", 0.0903, 0.5771, 0.4945], ["O", 0.4631, 0.6893, 0.6341], ["Ti", 0.8102, 0.6958, 0.6762], ["Ti", 0.1031, 0.1443, 0.6444], ["O", 0.4457, 0.6196, 0.8892], ["O", 0.1945, 0.2005, 0.8785], ["Ti", 0.5064, 0.8352, 0.6157], ["O", 0.1644, 0.9865, 0.9481], ["Ti", 0.3541, 0.7198, 0.7644], ["O", 0.1732, 0.1336, 0.8021], ["Ti", 0.6999, 0.4247, 0.6867], ["Zr", 0.4851, 0.4983, 0.9346], ["Zr", 0.7821, 0.8839, 0.6051], ["O", 0.8342, 0.2056, 0.4906], ["Ti", 0.3432, 0.155, 0.5695], ["O", 0.6413, 0.1676, 0.6267], ["Ti", 0.2916, 0.0836, 0.845], ["O", 0.6812, 0.9905, 0.9395], ["O", 0.2076, 0.9792, 0.8699], ["O", 0.3551, 0.2588, 0.8277], ["Ti", 0.4414, 0.7624, 0.9227], ["O", 0.6531, 0.4605, 0.951], ["O", 0.8349, 0.3128, 0.8931], ["O", 0.5677, 0.9451, 0.6509], ["O", 0.1867, 0.7674, 0.7495]]}, "definitions": "The barrier for holes is the channel's valence edge less the insulator's, and that for electrons is the insulator's conduction edge less the channel's. By our own rule, the glass's valence edge passes over one filled level for every 20 anions, which in oxides usually puts it 0.2 to 0.7 eV under the highest, and with nitrogen can put it further. Its conduction edge passes over up to as many empty levels that are spread over fewer than ten atoms.", "run_times": ["r²SCAN and HSE06 on the channel's crystal in our DFT code (8 atoms): 322 s on 16 vCPUs (Intel Xeon).", "melt, quench and vibrations of the glass with PET-MAD, 6 runs (102 atoms): 2,194 to 2,391 s each on 4 vCPUs (AMD EPYC).", "r²SCAN relaxation of the glass in our DFT code, 6 runs (102 atoms): 197 to 499 s each on 16 vCPUs (AMD EPYC, Intel Xeon).", "levels of the glass in our DFT code, once with HSE06 and twice with dielectric-dependent PBE0, 6 runs (102 atoms): 235 to 351 s each on 16 vCPUs (AMD EPYC, Intel Xeon).", "melt and quench of the insulator on the channel with PET-MAD, 10 runs (238 atoms): 1,119 to 3,636 s each on 16 vCPUs (AMD EPYC).", "r²SCAN relaxation of the stack in our DFT code, 10 runs (238 atoms): 207 to 427 s each on 16 vCPUs (AMD EPYC, Intel Xeon)."]}